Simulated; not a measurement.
{"formula": "Bi4V2O11", "space_group": "P-1", "property": "doping limits", "method": {"name": "r²SCAN supercells of the charged native defects, at one k-point, corrected for their size, and set against HSE06's band edges", "program": "VASP 6.6.1, with our DFT code for the band edges and the permittivity, and pydefect 0.10.1 for the correction", "known_error": "Where two crystals' limits differed by 0.75 eV or more, the one with the lower value had reached the higher measured carrier density in 26 of 26 p-type pairs, mostly against three oxides, and 36 of 47 n-type ones, and in wide gaps the limits can be too hopeful by 0.7 eV or more."}, "notes": ["The limits are from vacancies of Bi, V and O; the vacancy of a whole V₂O₇ ion; interstitial Bi, V and O; the antisites O on V, O on Bi, V on O, V on Bi, Bi on O and Bi on V. Of the sites of O, only three were calculated. Net charges are in brackets, with any spin. With its electrons paired, each is taken at its usual charges, or, if it has none, at growing charges of both signs, up to one that is too great for it, and beyond 4 only as far as its ions' full charges lead. Unpaired electrons are tried where one of those states has a level for them. A listed state needn't be the defect's stable one anywhere in the gap, and at a high charge may include carriers that the host traps beside it. No molecular ion was calculated as an interstitial. The supercell has 68 atoms, and its images lie 10.1 Å apart. There, at one mean-value k-point, away from Γ, VASP relaxed 156 defect structures with PBEsol, and then, with r²SCAN, each defect's best at each charge that it held. A relaxation stops, often at its first step in the second functional, once it is predicted to gain under 4 meV more in the first or 8 meV in the second, and that gain is counted. One that runs out of steps may have up to 50 meV left. The size correction (after Kumagai and Oba) uses a static permittivity of 26 to 53 by axis.", "A limit is the Fermi level at which the first of these native defects costs nothing, and says nothing of whether a dopant dissolves or is shallow."], "caution": "The crystal's structure or ground state is in some doubt; see the notes after the results.", "values": {"host_band_gap_eV": 3.3, "p_type_limit_above_valence_band_eV": null, "n_type_limit_below_conduction_band_eV": 0.91, "growth_for_these_limits": "the best for each doping"}, "structure": {"cell": {"a": 5.675, "b": 5.665, "c": 8.167, "alpha": 72.41, "beta": 86.84, "gamma": 85.68}, "sites": [["Bi", "2i", 0.2508, 0.4685, 0.6642], ["Bi", "2i", 0.2617, 0.085, 0.346], ["V", "2i", 0.2283, 0.7528, 0.0264], ["O", "1a", 0, 0, 0], ["O", "2i", 0.0168, 0.7629, 0.4939], ["O", "2i", 0.1142, 0.4876, 0.1516], ["O", "2i", 0.3386, 0.7291, 0.8324], ["O", "2i", 0.4376, 0.8053, 0.1438], ["O", "2i", 0.4877, 0.2574, 0.4879]], "relaxed_in": "r²SCAN", "starting_structure": "a calculated one from the Alexandria database"}, "ground_state": {"method": "r²SCAN", "program": "our DFT code", "energy_above_hull_meV_per_atom": 11, "magnetic_order": "none"}, "notes_on_the_results": {"notes": ["Aligned by the mean electrostatic potential, HSE06's valence-band top lies 0.46 eV below r²SCAN's, and its conduction-band bottom 0.39 eV above r²SCAN's, whose gap is 2.45 eV with the supercell's settings. These values leave out spin–orbit coupling, which narrows the ground state's gap by 0.08 eV. HSE06 can make a gap this wide too narrow, and both limits too hopeful. In our tests the limits were up to 0.7 eV too hopeful in main-group oxides and nitrides, and the gaps fell shortest in salts, while those of titanates and a tantalate were about right. The chemical potentials are bounded by the crystal's competing phases, calculated in our DFT code with r²SCAN at 0 K, and by O₂ at 1000 K and 1 bar, with free energies from CODATA and the NIST-JANAF tables. Any lower form of its own formula is ignored.", "p-type limit: not settled, since the whole cell rearranged around one form of V on O (7+), which might pin first. The structures that did settle put it at 1.52 eV or more, counted from the valence-band top into the gap. With the Fermi level at that value, the V₂O₇ vacancy (4+) costs nothing. This is with chemical potentials, counted from the elements at 0 K, of −1.60 eV for Bi, −6.70 eV for V and −1.10 eV for O, in equilibrium with O₂ gas at 1000 K and 1 bar, solid BiVO₄ from the Materials Project and solid Bi₂₄V₂O₄₁ from the Materials Project.", "In that growth, with the Fermi level at the valence-band top, the formation energies, in the order in which the donors would pin it, are −6.06 eV for the V₂O₇ vacancy (4+), −3.01 eV for the O vacancy (2+), −5.45 eV for Bi on O (5+), −5.07 eV for interstitial V (5+), −1.88 eV for V on Bi (2+), −5.56 eV for interstitial V (6+, spin 1/2), −4.75 eV for V on O (6+, spin 1/2), −0.79 eV for the O vacancy (+, spin 1/2), −3.16 eV for Bi on O (4+, spin 1/2), −2.36 eV for interstitial Bi (3+), −5.49 eV for V on O (7+), −3.71 eV for interstitial Bi (5+), −2.93 eV for interstitial V (4+, spin 1/2), −2.99 eV for V on O (5+, spin 1), −1.32 eV for V on O (4+, spin 3/2), −0.72 eV for Bi on O (3+), 0.05 eV for interstitial Bi (2+, spin 1/2), 0.74 eV for V on O (3+, spin 2), 0.45 eV for V on Bi (+, spin 1/2), 2.45 eV for O on Bi (4+, spin 1/2), 1.53 eV for Bi on O (2+, spin 1/2), 3.10 eV for O on Bi (3+), 3.53 eV for V on O (2+, spin 5/2), 3.62 eV for O on Bi (2+, spin 1/2), 4.20 eV for Bi on O (+), 4.68 eV for O on Bi (+), 5.51 eV for O on V (+) and 6.63 eV for V on O (+, spin 1). For a lower form of V on O (2+, spin 5/2) there is only a rough estimate from PBEsol, by which it would pin the Fermi level later. Around the V₂O₇ vacancy (4+), its 4 nearest Bi (at first 3.44 to 3.51 Å away) move by under 0.05 Å on average, counted from where the ion's middle was.", "n-type limit: 0.91 eV, counted from the conduction-band bottom into the gap. With the Fermi level there, interstitial O (2−) costs nothing. This is in the growth that favours n-type doping most, with chemical potentials, counted from the elements at 0 K, of −0.70 eV for Bi, −5.20 eV for V and −1.70 eV for O, in equilibrium with solid BiVO₄ from the Materials Project, solid Bi₂₄V₂O₄₁ from the Materials Project and solid Bi₆V₃O₁₆ from the Materials Project. A known phase that wasn't calculated might rule that growth out.", "In that growth, with the Fermi level at the conduction-band bottom, the formation energies, in the order in which the acceptors would pin it, are −1.83 eV for interstitial O (2−), −1.33 eV for Bi on V (2−), −3.28 eV for the V vacancy (5−), −2.96 eV for O on Bi (5−), −1.60 eV for the Bi vacancy (3−), −0.97 eV for O on V (5−), 0.39 eV for O on V (4−, spin 1/2), 1.15 eV for O on Bi (3−), 2.00 eV for O on V (3−), 0.74 eV for interstitial O (−, spin 1/2), 0.86 eV for Bi on V (−, spin 1/2), 2.92 eV for O on Bi (2−, spin 1/2), 3.65 eV for O on V (2−, spin 1/2), 4.56 eV for Bi on O (−), 4.79 eV for O on Bi (−), 6.54 eV for O on V (−) and 7.84 eV for V on O (−). For a lower form of O on V (5−) there is only a rough estimate from PBEsol, by which it would pin the Fermi level later. Interstitial O (2−) has 2 V at 1.96 to 2.04 Å and 1 O at 2.34 Å, and one O atom has moved 1.2 Å away from it.", "Interstitial Bi (4+), O on V (3+) and O on V (2+) are left out, since each doesn't hold that charge here, and takes electrons from the valence band or from distant atoms. O on V (7−), O on V (6−), V on O (3−), V on O (2−), Bi on O (3−) and Bi on O (2−) are left out, since each doesn't hold that charge here, and gives electrons to the conduction band or to distant atoms. Whether a defect holds a charge was tested only in PBEsol or r²SCAN, so a state that is left out might be held with the Fermi level between r²SCAN's band edge and HSE06's. A hole or an electron in a wide orbital that is made of a band's own states is taken to move with that band's edge from r²SCAN to HSE06. The formation energies above include that change, which is 0.39 eV for V on O (+, spin 1).", "The remaining notes are on the crystal's structure and ground state.", "Such an estimate is often off by about 10 meV per atom. The estimate rests on a structure that a learned potential relaxed, and DFT didn't.", "Another structure of this formula, one from the Materials Project in space group P2_1/c, lies 5 meV per atom below the crystal.", "Without spin–orbit coupling, a wide gap in r²SCAN of an oxide of Bi is typically within about 10% of the measured edge of absorption."]}, "run_times": {"this_property": ["Our DFT code, r²SCAN single point (17 atoms, 48 k-points): 12 s on 4 vCPUs (AMD EPYC).", "Our DFT code, HSE06 single point with band energies (17 atoms, 48 k-points, bands at 2 k-points): 2.3 min on 16 vCPUs (AMD EPYC).", "Our DFT code, r²SCAN single point with band energies (17 atoms, 80 k-points, bands at 4 k-points): 10 s on 16 vCPUs (AMD EPYC).", "Our DFT code, r²SCAN DFPT Γ-point phonons, permittivity and Born charges with their ground state (17 atoms, 72 k-points, further k-points of its own for the field's response): 67 s on 16 vCPUs (AMD EPYC).", "Our DFT code, r²SCAN DFPT Γ-point phonons with their ground state (17 atoms, 280 k-points): 4.5 min on 16 vCPUs (AMD EPYC).", "pydefect, finite-size charge corrections, 209 runs: 2 to 3 s each on 4 vCPUs, summing to 8.1 min.", "Its runs, timed or not, include those on the perfect crystal, and any on an element, but not those behind its hull of competing phases."]}}